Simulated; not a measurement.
{"formula": "FeNb2Se6", "space_group": "C2/m", "property": "relaxed structure and formation energy", "method": {"name": "r²SCAN+rVV10", "program": "dft", "known_error": "On layered crystals in our tests, it missed measured formation enthalpies by 0.08 eV per atom and volumes by 1.9% on average. Its competing phases and elements may have used any of our builds. Put on one zero, their energies agreed within 0.13 meV per atom in nine of ten, but about one magnetic run in fifty ended in another state."}, "notes": ["The hull is built from a list of measured and predicted phases of these elements, in the same method. Most of those were relaxed by a learned potential and then loosely by DFT, which in a few left the potential's cell as it was.", "In our tests the cohesive energies of 22 transition metals missed by 0.4 eV per atom on average, and a compound carries its elements' errors in proportion.", "The states at the Fermi level are averaged over about 0.1 eV.", "A label such as Se1 counts that element's sites, in the structure's order.", "The formation energy is relative to ferromagnetic bcc Fe, bcc Nb and trigonal Se.", "Our list of phases has no other structure of this formula, so none was compared.", "Without a U, r²SCAN+rVV10 can turn an insulating sulfide or selenide with moments into a metal, as r²SCAN did GaV₄S₈ in our tests, though most such metals had no gap in HSE06 either.", "r²SCAN+rVV10 can give a metal moments that are too large, or that the real one lacks, and can choose the wrong order."], "caution": "Some of these results are doubtful; see the notes after them.", "structure": {"cell": {"a": 12.761, "b": 3.402, "c": 10.389, "beta": 118.73}, "sites": [["Fe", "2a", 0, 0, 0], ["Nb", "4i", 0.3276, 0, 0.7169], ["Se", "4i", 0.0005, 0, 0.2302], ["Se", "4i", 0.2121, 0, 0.1206], ["Se", "4i", 0.3373, 0, 0.4593]], "relaxed_in": "r²SCAN+rVV10", "before_relaxation": {"source": "a calculated one from the Alexandria database", "space_group": "C2/m", "cell": {"a": 13.976, "b": 3.401, "c": 10.903, "beta": 122.34}, "sites": [["Fe", "2a", 0, 0, 0], ["Nb", "4i", 0.3298, 0, 0.7166], ["Se", "4i", 0.0068, 0, 0.2239], ["Se", "4i", 0.2014, 0, 0.1237], ["Se", "4i", 0.3304, 0, 0.4644]]}}, "values": {"formation_energy_eV_per_atom": -0.747, "energy_above_hull_meV_per_atom": 39, "cohesive_energy_eV_per_atom": 4.6, "band_gap_eV": 0.0, "states_at_fermi_level_per_eV_per_atom": 0.16, "unenhanced_sommerfeld_coefficient_mJ_per_K2_per_mol_of_atoms": 0.38, "density_g_per_cm3": 6.01, "volume_Å3_per_atom": 21.97, "magnetic_order": "antiferromagnetic", "kind_of_order_is_decided_in_this_method": false, "net_moment_μB_per_formula_unit": 0.0, "dimensions_of_bonding": 2, "is_polar": false, "nearest_neighbours_Å": {"Fe–Se": 2.37, "Nb–Se": 2.61}, "neighbours": {"Fe": "4 Se (2 at 2.37 and 2 at 2.39 Å) and 4 Nb at 3.19 Å [FeSe₄ square]", "Nb": "7 Se at 2.61 to 2.74 Å and 2 Fe at 3.19 Å", "Se1": "1 Fe at 2.39 Å and 2 Nb at 2.62 Å", "Se2": "1 Fe at 2.37 Å, 2 Nb at 2.61 Å and 1 Se at 3.09 Å", "Se3": "3 Nb (2 at 2.64 and 1 at 2.74 Å) and 1 Se at 3.09 Å"}, "shortest_distances_of_other_pairs_Å": {"Fe–Fe": 3.4, "Nb–Nb": 3.4}, "lowest_mixture_of_other_formulas": [{"formula": "NbSe2", "space_group": "P6_3/mmc", "share_of_atoms": 0.417, "formation_energy_eV_per_atom": -1.009, "structure_is_from": "the Materials Project"}, {"formula": "NbSe3", "space_group": "P2_1/m", "share_of_atoms": 0.333, "formation_energy_eV_per_atom": -0.801, "structure_is_from": "the Materials Project"}, {"formula": "Fe4Se5", "space_group": "P4/n", "share_of_atoms": 0.25, "formation_energy_eV_per_atom": -0.396, "structure_is_from": "our own calculations"}], "energy_above_that_mixture_meV_per_atom": 39}, "notes_on_the_results": {"notes": ["DFT reaches this structure both by itself and after a learned potential has taken the relaxation's first steps. No distortion of lower symmetry was looked for, except any that an order of spins or orbitals brings, so the crystal may be unstable against one.", "Through its 4 Se, Fe shares edges with 4 Nb. Through its 7 Se, Nb shares faces with 2 Nb, and edges with 2 Fe and 2 Nb.", "The strongest bonds, judged by their lengths, form layers, and the shortest contact between those is Se–Se at 3.53 Å.", "The magnetic order is undecided, since the lowest states are too close to rank with confidence.", "Its electrons could fill whole bands, but these overlap the next by at least 0.72 eV."]}, "run_times": {"relaxation_and_ground_state": ["The learned potential PET-OMat, first guess at the structure, which DFT may not use (9 atoms): 9 s on 4 vCPUs (AMD EPYC).", "r²SCAN+rVV10 single point, 3 runs (9 atoms): from 10 s (180 k-points, light settings) to 41 s (48 k-points, spin-polarised) on 4 vCPUs, summing to 87 s.", "r²SCAN+rVV10 single point, 20 runs (spin-polarised, light settings): from 5 s (9 atoms, 144 k-points) to 70 s (36 atoms, 60 k-points) on 16 vCPUs, summing to 7.2 min.", "r²SCAN+rVV10 relaxation, 6 runs (spin-polarised): from 11 s (9 atoms, 80 k-points, 6 steps) to 78 s (9 atoms, 450 k-points, 4 steps) on 16 vCPUs, summing to 3.3 min.", "r²SCAN+rVV10 single point with band energies (18 atoms, 225 k-points, bands at 180 k-points, spin-polarised): 66 s on 16 vCPUs (AMD EPYC).", "Together these used 3.2 vCPU-hours."]}}